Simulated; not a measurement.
{"formula": "Ca4AsTe2Cl", "space_group": "P2/m", "property": "Bader charges", "method": {"name": "r²SCAN+rVV10, with Bader's analysis of the density", "program": "our DFT code", "known_error": "In our tests on over 100 crystals, our DFT code's and VASP's mean charges of an element differed by 0.01 e in the median, and by about 0.3 e at most, in perchlorates, where our DFT code's match a calculation with all the electrons."}, "notes": ["A Bader charge is not an oxidation state: in a salt it's usually smaller, and in an alloy it also counts how the atoms share the space.", "Our own script averages the atoms' charges, and gives any maximum of the density on a bond between two like atoms of a non-metal or metalloid to those atoms.", "The values leave out spin–orbit coupling.", "The remaining notes are on the crystal's structure and ground state.", "The gap in r²SCAN+rVV10 is typically 20 to 30% too narrow, by our tests.", "With spin–orbit coupling a gap in r²SCAN+rVV10 is usually too narrow, so it needn't be nearer the real one than the gap without."], "values": {"mean_charges_e": {"Ca": 1.47, "As": -2.02, "Te": -1.47, "Cl": -0.92}, "mean_basin_volumes_Å3": {"Ca": 14.7, "As": 43.3, "Te": 47.4, "Cl": 34.0}}, "structure": {"cell": {"a": 7.45, "b": 4.362, "c": 7.508, "beta": 108.86}, "sites": [["Ca", "2m", 0.2357, 0, 0.7596], ["Ca", "2n", 0.2311, 0.5, 0.2278], ["As", "1a", 0, 0, 0], ["Te", "1f", 0, 0.5, 0.5], ["Te", "1g", 0.5, 0, 0.5], ["Cl", "1e", 0.5, 0.5, 0]], "relaxed_in": "r²SCAN+rVV10", "starting_structure": "a calculated one from the Alexandria database"}, "ground_state": {"method": "r²SCAN+rVV10", "program": "our DFT code", "energy_above_hull_meV_per_atom": 47, "magnetic_order": "none"}, "run_times": {"this_property": ["Our DFT code, r²SCAN+rVV10 single point with Bader charges (8 atoms, 168 k-points): 27 s on 4 vCPUs (Intel Xeon)."]}}